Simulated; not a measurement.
{"formula": "CoRh4Ga3", "space_group": "Pmmm", "property": "magnetic moments under pressure", "method": {"name": "r²SCAN, from cells of slightly less and more volume with the shape and atoms relaxed, at 0 K", "program": "dft", "known_error": "In our tests of r²SCAN on three strongly magnetic metals, the net moment's fall with pressure was within 12% of the measured one in two of them, but three times too small in YFe₂, and in 29 crystals whose d ln m/d ln V was 1 or more, another meta-GGA found no magnetic order in half, and typically differed by a factor of two in the rest."}, "notes": ["The remaining notes are on the crystal's structure and ground state.", "r²SCAN puts the magnetic metals Cr, Fe and Co too low in energy beside many of their compounds, so one that has been made can seem unstable, most of all where that element is among its competing phases.", "r²SCAN can give a metal moments that are too large, or that the real one lacks, and can choose the wrong order."], "caution": "Some of these results are doubtful; see the notes after them.", "values": {"log_moment_slope_with_log_volume": 0.41, "hydrostatic_bulk_modulus_GPa": 209}, "structure": {"cell": {"a": 2.995, "b": 4.213, "c": 8.462}, "sites": [["Co", "1a", 0, 0, 0], ["Rh", "1f", 0.5, 0.5, 0], ["Rh", "1h", 0.5, 0.5, 0.5], ["Rh", "2s", 0.5, 0, 0.2557], ["Ga", "1c", 0, 0, 0.5], ["Ga", "2r", 0, 0.5, 0.2417]], "relaxed_in": "r²SCAN", "starting_structure": "a calculated one from the Alexandria database"}, "ground_state": {"method": "r²SCAN", "program": "dft", "energy_above_hull_meV_per_atom": 16, "magnetic_order": "antiferromagnetic"}, "notes_on_the_results": {"notes": ["With 2% less and more volume (steps of 0.02 in ln V), and the shape and atoms relaxed, in the same magnetic order, the pressure changes by +4.39 and −3.98 GPa, which is a bulk modulus of 209 GPa. Each 1% of volume changes a by 0.35%, b by 0.32% and c by 0.33%.", "The integral of the spin density's size, which is 0.33 μB per atom, changes by −0.81% when squeezed and by +0.85% when stretched, so d ln m/d ln V is 0.41.", "Its elastic constants didn't settle whether the structure is mechanically stable, and these results are for it with its symmetry kept."]}, "run_times": {"this_property": ["r²SCAN relaxation in a fixed cell, 6 runs (16 atoms, 420 k-points, spin-polarised): from 87 s to 2.4 min (both of those: 3 steps) on 16 vCPUs (Intel Xeon), summing to 10 min."]}}